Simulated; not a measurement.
{"formula": "K3Sc2MoO6", "space_group": "C2/m", "property": "relaxed structure and formation energy", "method": {"name": "r²SCAN+U (U = 2.7 eV on Mo)", "program": "our DFT code", "known_error": "On oxides and halides with a U in our tests, it missed measured formation enthalpies by 0.03 eV per atom and volumes by 1% on average. Its competing phases and elements may have used any of our builds. Put on one zero, their energies agreed within 0.13 meV per atom in nine of ten, but about one magnetic run in fifty ended in another state."}, "notes": ["A learned potential took the relaxation's first steps, and DFT finished it. No distortion of lower symmetry was looked for, except any that an order of spins or orbitals brings, so the crystal may be unstable against one.", "The hull is built from a list of measured and predicted phases of these elements, in the same method. Most of those were relaxed by a learned potential and then loosely by DFT, which in a few left the potential's cell as it was.", "The energies of the metals with a U, and of O₂, F₂ and Cl₂, each have a shift that is fitted to measured formation enthalpies.", "A label such as K1 counts that element's sites, in the structure's order.", "The formation energy is relative to bcc K, hcp Sc (ferromagnetic in r²SCAN, unlike the real metal; the moments lower that metal by about 40 meV per Sc atom), Mo's fitted energy and O₂'s fitted energy.", "Our list of phases has no other structure of this formula, so none was compared.", "In r²SCAN+U, our DFT code puts Mo₂O₃, of which our lists have no measured sample, 0.2 eV per Mo below a mixture of Mo and MoO₂, with the metal at its fitted energy. VASP, whose U acts on other orbitals, puts it 0.1 eV above. So the energy of a reaction in which trivalent Mo changes its valence is unsure by a few tenths of an eV per Mo, which can bear on the energy above the hull. The U also works against Mo–Mo bonds, and removes the pairs of MoO₂'s measured structure.", "Its gap is called direct or indirect in the zone of the magnetic cell, which is twice as large as the crystal's primitive cell and folds its bands.", "The gap in r²SCAN+U may be too narrow, but a U on Mo or W can also open a gap in a crystal that is really a metal.", "r²SCAN+U can choose the wrong magnetic order, or give one to a crystal that really has none."], "caution": "Some of these results are doubtful; see the notes after them.", "values": {"formation_energy_eV_per_atom": -2.705, "energy_above_hull_meV_per_atom": 2, "band_gap_eV": 2.93, "gap_is_direct": true, "least_direct_gap_eV": 2.93, "density_g_per_cm3": 4.04, "volume_Å3_per_atom": 13.66, "magnetic_order": "antiferromagnetic", "kind_of_order_is_decided_in_this_method": true, "net_moment_μB_per_formula_unit": 0.0, "dimensions_of_bonding": 3, "is_polar": false, "nearest_neighbours_Å": {"Sc–O": 2.14, "Mo–O": 2.18, "K–O": 2.68}, "neighbours": {"K1": "6 O (2 at 2.68 and 4 at 2.70 Å)", "K2": "6 O (4 at 2.69 and 2 at 2.70 Å)", "Sc": "6 O (2 at 2.14 and 4 at 2.15 Å) [ScO₆ octahedron, angles 82 to 96°]", "Mo": "6 O at 2.18 Å [MoO₆ octahedron, angles 83 to 97°]", "O1": "2 Sc at 2.15 Å, 1 Mo at 2.18 Å and 3 K (1 at 2.68 and 2 at 2.69 Å)", "O2": "2 Sc at 2.14 and 2.15 Å, 1 Mo at 2.18 Å and 3 K (1 at 2.69 and 2 at 2.70 Å)"}, "shortest_distances_of_other_pairs_Å": {"K–K": 3.19, "Sc–Mo": 3.22, "Sc–Sc": 3.22, "K–Mo": 3.55, "K–Sc": 3.56}, "lowest_mixture_of_other_formulas": [{"formula": "KScO2", "space_group": "R-3m", "share_of_atoms": 0.667, "formation_energy_eV_per_atom": -3.099, "structure_is_from": "the Materials Project"}, {"formula": "K2MoO4", "space_group": "C2/m", "share_of_atoms": 0.292, "formation_energy_eV_per_atom": -2.199, "structure_is_from": "the Materials Project"}, {"formula": "Mo", "share_of_atoms": 0.042}], "energy_above_that_mixture_meV_per_atom": 2}, "structure": {"cell": {"a": 5.585, "b": 9.671, "c": 6.351, "beta": 107.03}, "sites": [["K", "2a", 0, 0, 0], ["K", "4g", 0, 0.3353, 0], ["Sc", "4h", 0, 0.1668, 0.5], ["Mo", "2d", 0, 0.5, 0.5], ["O", "4i", 0.2215, 0, 0.6792], ["O", "8j", 0.229, 0.3309, 0.6796]], "relaxed_in": "r²SCAN+U (U = 2.7 eV on Mo)", "before_relaxation": {"source": "a calculated one from the Alexandria database", "space_group": "C2/m", "cell": {"a": 5.657, "b": 9.798, "c": 6.421, "beta": 107.07}, "sites": [["K", "2a", 0, 0, 0], ["K", "4g", 0, 0.3349, 0], ["Sc", "4h", 0, 0.1667, 0.5], ["Mo", "2d", 0, 0.5, 0.5], ["O", "4i", 0.2201, 0, 0.6794], ["O", "8j", 0.2297, 0.3301, 0.6797]]}}, "notes_on_the_results": {"notes": ["The lowest orders that were compared lie within 1 meV per magnetic atom of each other, so in this method the crystal would order only below about 10 K, if at all, unless other pairs of spins couple more strongly.", "Through its 6 O, Sc shares edges with 3 Sc and 3 Mo. Through its 6 O, Mo shares edges with 6 Sc. That count leaves out K.", "The lowest calculated mixture of competing phases rests on the fitted energy of Mo, with which that metal's compounds are usually off by 0.1 eV for each of its atoms, and seldom by over 0.3. Alloys and other metal-rich compounds of Mo are left out in r²SCAN+U, and one of them might lower the mixture.", "Occupations of the d shells' natural orbitals, out of 1 for each spin, with U = 2.7 eV on Mo: Mo, majority 0.98 × 3, 0.30 × 2 and minority 0.26 × 2, 0.11 × 2, 0.10."]}, "run_times": {"relaxation_and_ground_state": ["The learned potential PET-MAD, first guess at the structure, which DFT may not use (12 atoms): 14 s on 4 vCPUs (AMD EPYC).", "Our DFT code, r²SCAN+U single point, 11 runs: from 9 s (12 atoms, 36 k-points, light settings) to 34 s (24 atoms, 21 k-points, spin-polarised, light settings) on 4 vCPUs (Intel Xeon), summing to 3.5 min.", "Our DFT code, r²SCAN+U single point, 3 runs (spin-polarised): from 8 s (12 atoms, 294 k-points) to 29 s (24 atoms, 147 k-points) on 16 vCPUs, summing to 59 s.", "Our DFT code, r²SCAN+U relaxation (12 atoms, 4×4×4 k-mesh, spin-polarised, 6 steps): 19 s on 16 vCPUs (Intel Xeon).", "Our DFT code, r²SCAN+U single point with band energies, 2 runs (24 atoms, 147 k-points, spin-polarised): 33 s (bands at 38 k-points) and 93 s (bands at 80 k-points) on 16 vCPUs (Intel Xeon).", "Together these used 69 vCPU-minutes."]}}